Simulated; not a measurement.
{"formula": "YCrFe11", "space_group": "Imm2", "property": "orbital make-up of the electronic states", "method": {"name": "r²SCAN, with Löwdin's projections of the states", "program": "our DFT code", "known_error": "In our tests on 61 crystals, our DFT code and VASP agreed within 0.05 eV on a centre and 1 point on a share nine times in ten, but another choice of orbitals often changes a share by 10 to 60% of itself, and typically moves a centre by 0.1 eV, or by 0.3 for an early metal's d and 0.7 for a metal's p."}, "notes": ["Our DFT code projects the states on free atoms' orbitals, made orthogonal by Löwdin's method, and our own script averages over energy, so counts and shares are approximate.", "A shell's centre is the mean energy of the middle 80% of its filled states, over all its element's atoms, and its marks are the means around their 10% and 90% points. Its count includes its share of the bonds, so a formally empty shell has one too.", "Energies are from the Fermi level, and states are counted down to −12 eV, or −17 for Y 4d and Cr 3d. A shell may have gaps between its marks, so its centre is a mean and needn't be a level. Weight in a distant band can pull a mark far out, and the centre too.", "Densities of states are of both spins, and are converged to about 5%, except beside narrow peaks and in dips. Those at the Fermi level are averaged over about 0.1 eV, so beside a steep edge they take in its tail.", "The rest of the states lies in shells that aren't named, such as most elements' outer s, or in no orbital, as between the atoms. Most metals' empty p shells aren't projected on, so their neighbours' counts and shares take in part of that weight.", "The d shell of Y is wide enough to take in part of the neighbours' states, so its weight in the filled states and at the Fermi level can be too high.", "The remaining notes are on the crystal's structure and ground state.", "r²SCAN puts the magnetic metals Cr, Fe and Co too low in energy beside many of their compounds, so one that has been made can seem unstable, most of all where that element is among its competing phases.", "r²SCAN can give a metal moments that are too large, or that the real one lacks, and can choose the wrong order."], "values": {"filled_shells": {"Y 4d": {"electrons_per_atom": 2.4, "centre_eV": -2.43, "lower_mark_eV": -4.9, "upper_mark_eV": -0.6}, "Cr 3d": {"electrons_per_atom": 4.9, "centre_eV": -2.92, "lower_mark_eV": -4.3, "upper_mark_eV": -1.3}, "Fe 3d": {"electrons_per_atom": 6.7, "centre_eV": -2.61, "lower_mark_eV": -4.5, "upper_mark_eV": -0.9}}, "states_at_the_fermi_level_per_eV_per_atom": 0.45, "mean_states_per_eV_per_atom_in_ranges_from_the_fermi_level": {"−1.5 to 0 eV": 1.14, "−0.3 to 0 eV": 0.45, "0 to 0.3 eV": 0.62, "0 to 1.5 eV": 0.81}, "shares_at_the_fermi_level_percent": {"Fe 3d": 67, "Cr 3d": 7, "Y 4d": 5, "the rest": 21}, "states_at_the_fermi_level_per_eV_per_atom_of_its_element": {"Y 4d": 0.29, "Cr 3d": 0.39, "Fe 3d": 0.36}}, "structure": {"cell": {"a": 4.812, "b": 8.414, "c": 8.562}, "sites": [["Y", "2a", 0, 0, 0], ["Cr", "2a", 0, 0, 0.3697], ["Fe", "2a", 0, 0, 0.6454], ["Fe", "2b", 0, 0.5, 0.2766], ["Fe", "2b", 0, 0.5, 0.7355], ["Fe", "4d", 0, 0.29, 0.5101], ["Fe", "4d", 0, 0.3573, 0.01], ["Fe", "8e", 0.2519, 0.2513, 0.2566]], "relaxed_in": "r²SCAN", "starting_structure": "a calculated one from the Materials Project"}, "ground_state": {"method": "r²SCAN", "program": "our DFT code", "energy_above_hull_meV_per_atom": 26, "magnetic_order": "ferrimagnetic"}, "notes_on_the_results": {"notes": ["Within 1.5 eV of the Fermi level the density of states, per eV and atom and averaged over about 0.1 eV, is highest (1.86) at −1.30 eV. Within 1.5 eV of the Fermi level it is lowest (0.41) at −0.10 eV."]}, "run_times": {"this_property": ["Our DFT code, r²SCAN single point with density of states (13 atoms, 9×9×9 k-mesh, 16×16×16 k-mesh for the density of states, spin-polarised): 4.5 min on 16 vCPUs (AMD EPYC)."]}}